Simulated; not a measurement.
{"formula": "NiSbBO5", "space_group": "C2/c", "property": "altermagnetism and spin splitting", "method": {"name": "r²SCAN+U (U = 2.4 eV on Ni)", "program": "dft", "known_error": "Its classing of a given order agreed with a second analysis for all 137 antiferromagnets in our tests, so it is as sure as the calculated order and structure."}, "notes": ["These values belong to the calculated collinear order, which may well not be the real one, and another order would have others.", "The values leave out spin–orbit coupling.", "The remaining notes are on the crystal's structure and ground state.", "In our tests on oxides of divalent Mn or Ni, the gap in r²SCAN with a U was mostly too narrow, by up to 1.8 eV.", "r²SCAN+U can choose the wrong magnetic order, or give one to a crystal that really has none."], "structure": {"cell": {"a": 6.263, "b": 7.943, "c": 7.098, "beta": 115.38}, "sites": [["Ni", "4e", 0, 0.3529, 0.25], ["Sb", "4a", 0, 0, 0], ["B", "4e", 0, 0.6845, 0.25], ["O", "4e", 0, 0.1056, 0.25], ["O", "8f", 0.1238, 0.2095, 0.6563], ["O", "8f", 0.1633, 0.4361, 0.9086]], "relaxed_in": "r²SCAN+U (U = 2.4 eV on Ni)", "starting_structure": "a calculated one from the Alexandria database"}, "values": {"is_altermagnet": false, "largest_spin_moment_within_a_sphere_μB": 1.69}, "ground_state": {"method": "r²SCAN+U", "program": "dft", "energy_above_hull_meV_per_atom": 137, "magnetic_order": "antiferromagnetic"}, "notes_on_the_results": {"notes": ["In the calculated order, spins are opposed in all of the Ni–Ni pairs at 3.94 Å and in all at 4.25 Å. The real crystal's pattern can be another.", "It isn't an altermagnet, since an inversion takes one spin's atoms to the other's, which makes the two spins' bands the same at every k-point. None of the orders that were searched is one."]}}